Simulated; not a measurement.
{"formula": "Y2MnPd9", "space_group": "P4/mmm", "property": "magnetocrystalline anisotropy and orbital moments", "method": {"name": "r²SCAN with spin–orbit coupling, in the projected form, by second variation, summed by tetrahedra", "program": "dft", "known_error": "On 20 ferromagnetic metals in our tests, given their measured structures and orders, it had the measured easy direction for 16 and the anisotropy constant within a factor of two for 10, but another order can reverse its sign. r²SCAN has no unique form for spins that can tilt. On 60 random magnets with small cells, in the DFT code but with smearing, older PAW data and coarser k-meshes, the spin–orbit part in its multicollinear form, which we trust less, differed from the projected form's by a median of 21%, and had the other sign for 6. In the projected form, second variation came within 10% of self-consistent runs for 56 of the 58 of those that had both."}, "notes": ["These values belong to the calculated collinear order, which may well not be the real one, and another order would have others.", "The anisotropy is for 0 K, and includes the dipolar energy. We haven't tested the orbital moments against measurements.", "An element's sites are numbered as they come in the structure.", "The remaining notes are on the crystal's structure and ground state.", "r²SCAN can give a metal moments that are too large, or that the real one lacks, and can choose the wrong order."], "caution": "The crystal's structure or ground state is in some doubt; see the notes after the results.", "values": {"anisotropy_constant_MJ_per_m3": -0.053, "anisotropy_energy_meV_per_magnetic_atom": -0.065, "easy_plane_at_right_angles_to": "c", "direction_is_clear_of_the_k_point_error": true, "orbital_moments_μB": {"spins along c": {"Y": 0.002, "Mn": 0.014, "Pd1": 0.003, "Pd4": 0.008}, "spins along [110]": {"Y": 0.002, "Mn": 0.013, "Pd1": 0.01, "Pd4": 0.005}}}, "structure": {"cell": {"a": 4.052, "c": 12.009}, "sites": [["Y", "2g", 0, 0, 0.3267], ["Mn", "1a", 0, 0, 0], ["Pd", "1c", 0.5, 0.5, 0], ["Pd", "2e", 0, 0.5, 0.5], ["Pd", "2h", 0.5, 0.5, 0.3287], ["Pd", "4i", 0, 0.5, 0.1548]], "relaxed_in": "r²SCAN", "starting_structure": "a calculated one from the Alexandria database"}, "ground_state": {"method": "r²SCAN", "program": "dft", "energy_above_hull_meV_per_atom": 20, "magnetic_order": "antiferromagnetic", "kind_of_order_is_decided_in_this_method": false}, "notes_on_the_results": {"notes": ["In the calculated order, spins are parallel out to 11.46 Å, and opposed in all of the Mn–Mn pairs at 12.01 Å and in none at 12.16 Å. The real crystal's pattern can be another.", "Spin–orbit coupling is added to the collinear state by second variation. In r²SCAN the spin moments within atomic spheres are Mn ±4.21, Pd1 ±0.12, Pd4 ±0.09 μB.", "The spins lie in the plane at right angles to c. Along c they cost 0.065 meV per magnetic atom more, so K = −0.053 MJ/m³, to within about 0.011 from the k-points and how they are summed.", "In meV per magnetic atom, the energy along [110] less that along c is made of +0.019 from spin–orbit coupling in second variation with smearing, +0.028 from removing the smearing and −0.112 from the dipolar fields between the atoms (without a sample's shape). Half the change in each element's spin–orbit energy is Y +0.008, Mn +0.038, Pd −0.019. That splits what two elements cause together equally between them, and would add up to the first part if second order were exact. Here the shares add up to +0.028, which is far from it, so they are at best a rough guide to which element causes the anisotropy.", "Orbital moments are means over a site's atoms, projected on orthogonalised (Löwdin) atomic orbitals, in second variation, and positive where parallel to the atom's spin.", "The dipolar part is summed over the spin density of the run without spin–orbit coupling. It leaves out each atom's field on itself, taking an atom to be all the points that lie nearest to it.", "In its projected form, r²SCAN sees the spin density only along the direction that is being tested, so a tilt of the spins away from that direction has no exchange field.", "By the DFT code's own check, second variation's spin–orbit part may be off even in sign, through terms of higher order in the coupling or too coarse a k-mesh.", "The finest k-mesh has 784 points. The directions' energies are summed on it by tetrahedra, which have no smearing but converge more slowly with the k-mesh. The density, the spin and orbital moments and the elements' shares have a Gaussian smearing of 0.1 eV. The PAW data and the cutoff, of 528 eV, are the defaults of the DFT code.", "The remaining notes are on the crystal's structure and ground state.", "The magnetic order is undecided, since the lowest states are too close to rank with confidence."]}, "run_times": {"this_property": ["r²SCAN single point (24 atoms, 98 k-points, spin-polarised): 1.7 min on 8 vCPUs (Intel Xeon).", "NumPy and SciPy, dipolar sum over the spin density: 26 s on 8 vCPUs (Intel Xeon).", "r²SCAN single point with force-theorem magnetic anisotropy, continued from the converged state, 2 runs (24 atoms, 98 k-points, spin-polarised): 4.2 min and 14 min (784-point k-mesh for the non-self-consistent bands) on 8 vCPUs (Intel Xeon).", "Together these used 2.7 vCPU-hours."]}}